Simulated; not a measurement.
{"formula": "K2BeF4", "space_group": "Pnma", "property": "refractive index and optical absorption", "method": {"name": "r²SCAN by independent particles, moved to HSE06's gap, without excitons, local fields, phonons or spin–orbit coupling", "program": "dft", "known_error": "In our tests on 54 crystals with direct gaps over 1.2 eV, it missed the refractive index measured below the gap by 3% on average, while Abbe numbers were about a quarter too high, and absorption near the edge was often only half the measured."}, "notes": ["The onsets rest on HSE06's gap, which is too narrow in such halides, and leave out excitons, which lower a real edge and so take back part of that error. In our tests on five, that gap lay from 1.5 eV under the measured edge of absorption to 0.3 above it.", "The remaining notes are on the crystal's structure and ground state.", "The gap of a halide in r²SCAN is typically 25 to 35% too narrow, by our tests."], "caution": "The crystal's structure or ground state is in some doubt; see the notes after the results.", "values": {"refractive_index_at_long_wavelengths": 1.39, "electronic_permittivity": 1.92, "refractive_index_at_589_nm": 1.39, "birefringence_at_long_wavelengths": 0.005, "birefringence_at_589_nm": 0.005, "abbe_number": 130, "onset_of_direct_absorption_at_1_per_μm_eV": 9.81, "onset_above_band_gap_eV": 0.36, "onset_of_direct_absorption_at_10_per_μm_eV": 10.4, "direct_absorption_at_589_nm_per_μm": 0, "efficiency_of_an_ideal_solar_cell_0.5_μm_thick_by_direct_absorption_percent": 0.0}, "structure": {"cell": {"a": 7.286, "b": 5.614, "c": 9.802}, "sites": [["K", "4c", 0.0143, 0.25, 0.1906], ["K", "4c", 0.3424, 0.25, 0.9075], ["Be", "4c", 0.2656, 0.25, 0.5799], ["F", "4c", 0.1919, 0.25, 0.4307], ["F", "4c", 0.4772, 0.25, 0.5856], ["F", "8d", 0.1893, 0.0252, 0.6517]], "relaxed_in": "r²SCAN", "starting_structure": "a measured one from the Crystallography Open Database"}, "ground_state": {"method": "r²SCAN", "program": "dft", "energy_above_hull_meV_per_atom": 0, "magnetic_order": "none"}, "notes_on_the_results": {"notes": ["Every transition is moved up by 1.32 eV, which makes the least direct gap 9.45 eV, as in HSE06. That is also its band gap.", "The transition across r²SCAN's least direct gap, at Γ, is forbidden or nearly so: its Kane energy 2|p|²/m is under 0.01 eV. The first transition at that point whose mean Kane energy is 1 eV or more lies 0.36 eV higher.", "Direct absorption that is under 1 per μm, but can still matter in a thick piece, begins at the least direct gap of 9.45 eV.", "Some polarisation reaches 1 per μm at 9.75 eV, and at 9.90 eV all of them do, a spread of 0.16 eV. By axis, it is first reached at 9.90 eV along a, 9.75 eV along b and 9.81 eV along c.", "Up to 16 eV, the mean ε₂, smoothed, has a peak of 2.1 at 13.0 eV.", "The remaining notes are on the crystal's structure and ground state.", "Learned potentials relaxed some other structures of this formula and put them higher, and DFT didn't calculate them, so one may still be lower."]}, "run_times": {"this_property": ["HSE06 single point with band energies (28 atoms, 18 k-points, bands at 6 k-points): 28 s on 16 vCPUs (AMD EPYC).", "r²SCAN single point with independent-particle optics, 2 runs (28 atoms, 54 k-points): 34 s (1 k-point for the optics, 69 empty bands) and 14 min (104 empty bands) on 4 vCPUs (AMD EPYC).", "Together these used 65 vCPU-minutes."]}}